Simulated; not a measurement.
{"formula": "SrPtWO6", "space_group": "P312", "property": "elastic stiffness", "method": {"name": "r²SCAN, from the stresses under strains of about 1% with the atoms relaxed, at 0 K", "program": "dft", "known_error": "In our tests of r²SCAN on semiconductors and insulators without moments, the bulk modulus was typically 6% from the measured one (167 crystals), and the shear modulus 4%, mostly too high (57)."}, "notes": ["The constants are the independent ones, in Voigt's notation, with x along a and y in the plane of a and b.", "The first three moduli are a polycrystal's, as Hill's means of Reuss's and Voigt's bounds, and they give the sound speeds and the Debye temperature. The hydrostatic bulk modulus is a single crystal's, in the limit of zero pressure. The minimum conductivity is Cahill's estimate of what vibrations alone would carry in the same solid fully disordered, at high temperature, and isn't the crystal's.", "An elastically stable crystal can still have unstable vibrations.", "The values leave out spin–orbit coupling.", "The remaining notes are on the crystal's structure and ground state.", "In our tests on compounds of Rh, Ir, Pd, Pt or Au with oxygen or a halogen, the gap in r²SCAN was typically 30 to 50% narrower than HSE06's, which may itself be too wide.", "With spin–orbit coupling a gap in r²SCAN is usually too narrow, so it needn't be nearer the real one than the gap without."], "structure": {"cell": {"a": 5.254, "c": 5.322}, "sites": [["Sr", "1a", 0, 0, 0], ["Pt", "1d", "1/3", "2/3", 0.5], ["W", "1f", "2/3", "1/3", 0.5], ["O", "6l", 0.3813, 0.0127, 0.2984]], "relaxed_in": "r²SCAN", "starting_structure": "a calculated one from the Alexandria database"}, "values": {"bulk_modulus_GPa": 104, "shear_modulus_GPa": 40.9, "young_modulus_GPa": 108, "poisson_ratio": 0.33, "elastically_stable": true, "elastic_constants_GPa": {"C11": 206, "C12": 114, "C13": 69.1, "C33": 103, "C44": 40.4, "C15": 11.7}, "density_g_per_cm3": 7.34, "hydrostatic_bulk_modulus_GPa": 93.9, "bulk_modulus_bounds_GPa": [93.9, 113], "shear_modulus_bounds_GPa": [38.8, 43.0], "universal_anisotropy_index": 0.75, "bulk_over_shear_modulus": 2.53, "young_moduli_along_x_y_z_GPa": [125, 125, 73.4], "linear_compressibilities_along_x_y_z_per_TPa": [1.45, 1.45, 7.75], "longitudinal_sound_speed_km_per_s": 4.64, "transverse_sound_speed_km_per_s": 2.36, "mean_sound_speed_km_per_s": 2.64, "debye_temperature_K": 326, "minimum_lattice_thermal_conductivity_W_per_m_K": 0.89}, "ground_state": {"method": "r²SCAN", "program": "dft", "energy_above_hull_meV_per_atom": 115, "magnetic_order": "none"}, "run_times": {"this_property": ["r²SCAN relaxation in a fixed cell for the elastic constants, 4 runs (9 atoms, 150 k-points): from 11 s (5 steps) to 12 s (6 steps) on 16 vCPUs (AMD EPYC), summing to 45 s.", "r²SCAN relaxation in a fixed cell for the elastic constants (9 atoms, 150 k-points, 1 step): 9 s on 4 vCPUs (AMD EPYC).", "Together these used 13 vCPU-minutes."]}}